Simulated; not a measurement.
{"material": "amorphous SiO₂/largely crystalline HfO₂ with an oxide layer of 50% Dy and 50% Lu", "family": "dipole layers between amorphous silica and largely crystalline hafnia", "design": {"dopant": "Lu", "codopant": "Dy", "share": 50}, "added_cations_1e14_per_cm2": {"Dy": 3.63, "Lu": 3.63}, "method": "Learned potentials made this structure. NEP89 quenched the two films, and PET-MAD relaxed them, and then, with every mass set to 25 u, melted the middle of the stack at 5000 K, held it at 3200 K for 4.5 ps, cooled it to 1400 K in 9 ps and then to 100 K, and relaxed it. r²SCAN in our DFT code at 500 eV (PAW, Γ point, dipole correction) then relaxed it for up to 12 steps, towards 0.12 eV/Å. Atoms tagged 0 stayed where the potentials put them, and those tagged 2 moved as one body. The undoped stacks' and crystalline oxides' values were calculated beforehand in our DFT code, with the same PAW files. A threshold shift is the vacuum step of a blank, which is the same stack with a layer of HfO₂, less this stack's. The learned potential is poor for open 4f shells, so it melted Y in place of Dy, and only the DFT relaxation tells the two apart. There Dy is trivalent, with its 4f electrons held in the core, so their levels are left out of the gap.", "check_against_measurements": "This method missed its check: for six elements, differences between mean shifts were 0.32 V off, where 0.25 was allowed and predicting no change gives 0.44. That supports a large change's direction, and not its size. The other quantities are unchecked. Measured with Dy alone, in other stacks: about −0.25 V from a 1 nm cap, of which an unknown share reached the interface (Van Elshocht et al., Journal of Vacuum Science and Technology B 27, 209, 2009). No measured shift was compared for Lu.", "limits": "There is no silicon channel, gate metal or fixed charge, and the layer was put at the interface by hand. The potentials have no explicit long-range electrostatics. PET-MAD's energies favour large dipoles more than r²SCAN's do, so it probably exaggerates differences between layers. The slab's free faces can set its gap. The melt's height is fixed by an assumed volume for each oxide, which the added thickness mostly repeats.", "note": "This is one small glass. Its step scatters from glass to glass by 0.6 to 1.2 V, depending on the layer, so only the mean of many is a prediction. A state's shares are as our DFT code divides it among the atoms, and another division would give other shares.", "caution": "Some of these results are doubtful; see the notes after them.", "zero_of_the_shifts": "The blank only adds HfO₂ to HfO₂, which should shift nothing, yet its vacuum step lies 0.26 ± 0.05 V from that of the stack with no layer, for an unknown cause. So the zero of these shifts is unsure by about that much, and those from the blank were mostly more negative than the measured ones.", "threshold_shift_of_all_cells_V": {"mean": -0.386, "standard_error": 0.072, "cells": 128, "mean_from_the_stack_with_no_layer": -0.121}, "r2SCAN": {"vacuum_step_hafnia_less_silica_eV": 0.138, "slab_gap_eV": 3.978, "highest_filled_state_shares": {"Si": 0.0, "O": 0.91, "Hf": 0.03, "Dy": 0.0, "Lu": 0.06}, "lowest_empty_state_shares": {"Si": 0.25, "O": 0.7, "Hf": 0.01, "Dy": 0.01, "Lu": 0.03}, "threshold_shift_V": -1.1, "largest_force_left_eV_per_angstrom": 0.311, "dopants": {"Dy": {"effective_coordination_number": 6.18, "oxygen_bond_angstrom": 2.287, "share_of_its_oxygens_on_Si": 0.32, "share_of_its_oxygens_on_Hf": 0.68}, "Lu": {"effective_coordination_number": 4.15, "oxygen_bond_angstrom": 2.165, "share_of_its_oxygens_on_Si": 0.61, "share_of_its_oxygens_on_Hf": 0.44}}, "Si_O_Si_bridges": 41, "oxygens_on_one_Si": 13, "O_O_bonds": 0}, "structure_from_the_learned_potentials": {"cell_angstrom": [10.5, 10.5, 29.0], "elements": "Si O Si O O Si Si O Si O O O O Si O Si O O O O Si O Si O O Si Si Si O O O O Si O O Si O O O Si O O O Si O Si O O O O O O O Si Si O O O O O O O Si Si Si O Si O O Si O O Hf Hf Hf Hf Hf O O O Hf Hf O Hf Hf O O O O O O Hf O O O O O O Hf Hf O Hf O O O O O O Hf O O O Hf O Hf O Hf Hf O O O O O Hf O Hf O O O O O Hf Hf O Hf Hf O O O O O O O O O O Dy Dy O O Lu O O O O Lu O O O O Lu Lu Dy Dy", "tags": "11110010100100000000010111100001010100101010001010110011000111111111001122212222211122112112121211111212111212122212112122121212122112212111212211111111111111111111", "positions_angstrom": [[7.434, 4.893, 9.111], [0.276, 1.56, 12.204], [0.806, 3.096, 12.096], [0.784, 1.523, 15.16], [0.617, 8.298, 5.732], [5.634, 7.336, 8.412], [6.042, 4.558, 11.864], [6.863, 6.361, 8.862], [9.786, 5.638, 11.057], [8.092, 10.269, 7.808], [0.619, 5.64, 5.868], [4.821, 7.891, 9.687], [3.835, 1.949, 5.242], [0.667, 4.243, 6.698], [4.625, 6.351, 7.586], [8.202, 0.136, 6.214], [4.425, 3.103, 7.483], [7.179, 9.641, 5.402], [0.771, 4.534, 8.296], [8.822, 2.155, 8.442], [4.677, 1.736, 8.321], [6.607, 4.224, 10.348], [8.435, 2.931, 7.075], [2.331, 8.662, 9.719], [5.641, 6.15, 11.966], [4.586, 7.1, 12.84], [3.664, 2.422, 11.337], [1.352, 7.004, 6.328], [7.817, 1.752, 6.091], [5.42, 7.312, 5.24], [9.778, 3.491, 6.376], [0.839, 6.725, 13.848], [3.579, 0.453, 5.884], [7.059, 4.116, 15.916], [2.006, 3.444, 6.265], [3.352, 7.465, 10.213], [9.753, 10.49, 5.733], [1.272, 7.04, 7.961], [4.156, 6.083, 14.02], [5.799, 8.831, 5.806], [7.596, 10.236, 13.369], [2.869, 7.014, 5.779], [2.201, 3.17, 11.252], [7.788, 0.97, 8.857], [6.238, 1.427, 8.645], [0.658, 9.84, 6.23], [8.868, 5.245, 9.768], [2.009, 0.063, 5.675], [0.586, 6.293, 10.333], [0.725, 9.852, 7.839], [7.893, 0.605, 10.387], [1.191, 3.602, 13.611], [3.978, 0.544, 7.463], [3.627, 3.347, 6.087], [10.089, 7.63, 13.433], [1.012, 4.136, 15.989], [5.976, 8.555, 7.399], [4.214, 4.76, 5.488], [7.401, 4.099, 7.598], [4.892, 8.604, 13.45], [0.179, 9.166, 13.028], [4.006, 1.932, 9.811], [7.567, 3.493, 14.436], [1.413, 5.812, 9.066], [0.334, 3.074, 14.968], [4.791, 3.486, 11.938], [0.867, 9.036, 9.208], [9.364, 6.763, 12.135], [4.566, 9.791, 5.324], [4.319, 6.324, 5.984], [3.59, 1.164, 12.393], [2.936, 6.002, 9.576], [6.787, 4.162, 22.228], [9.375, 2.409, 23.327], [4.124, 9.411, 23.319], [0.108, 6.016, 19.581], [9.377, 9.409, 23.324], [8.228, 0.662, 23.752], [5.378, 5.91, 21.743], [2.656, 5.911, 21.939], [1.541, 4.162, 22.23], [5.136, 5.833, 19.608], [1.267, 2.237, 18.023], [4.953, 2.191, 19.614], [9.374, 5.908, 23.326], [5.418, 4.165, 23.703], [6.537, 7.533, 20.114], [6.346, 2.497, 18.073], [0.168, 7.664, 23.693], [1.265, 9.172, 17.984], [0.918, 4.15, 20.019], [1.541, 7.662, 22.223], [3.066, 7.252, 16.046], [8.226, 4.162, 23.754], [3.341, 7.384, 11.804], [0.167, 4.157, 23.7], [8.964, 5.724, 18.419], [3.964, 1.878, 17.593], [2.642, 7.566, 18.15], [5.492, 2.172, 16.207], [7.299, 0.859, 16.391], [6.79, 7.657, 22.224], [9.328, 7.814, 19.77], [2.654, 2.414, 21.943], [9.388, 0.451, 19.353], [3.968, 5.881, 17.92], [6.058, 7.982, 15.883], [0.129, 2.404, 21.744], [7.634, 4.195, 18.212], [7.908, 5.908, 21.933], [2.505, 9.909, 15.212], [5.375, 2.42, 21.743], [6.791, 0.662, 22.225], [2.654, 9.412, 21.931], [0.143, 9.397, 19.612], [5.417, 0.663, 23.691], [0.112, 2.229, 19.589], [4.988, 9.391, 19.657], [8.228, 7.655, 23.752], [4.032, 3.998, 19.642], [7.903, 2.414, 21.938], [2.977, 7.666, 23.75], [6.542, 0.784, 20.067], [4.124, 2.413, 23.329], [1.249, 0.587, 20.164], [1.538, 0.662, 22.225], [8.959, 7.856, 14.527], [2.977, 0.66, 23.75], [4.224, 3.881, 15.976], [0.126, 9.413, 21.739], [5.418, 7.662, 23.696], [7.688, 0.545, 18.292], [7.805, 7.658, 18.49], [2.977, 4.165, 23.76], [4.126, 5.912, 23.329], [4.24, 8.902, 15.6], [5.377, 9.408, 21.736], [3.979, 7.629, 19.731], [6.491, 6.011, 17.971], [6.68, 4.319, 20.005], [0.133, 5.907, 21.746], [3.931, 0.532, 19.843], [0.168, 0.657, 23.698], [7.9, 9.409, 21.942], [1.349, 5.997, 18.031], [7.172, 4.365, 13.07], [5.278, 5.818, 16.075], [2.25, 0.481, 17.181], [1.364, 7.628, 20.078], [6.503, 9.381, 18.386], [1.609, 0.257, 13.59], [3.904, 9.267, 17.611], [4.949, 0.378, 15.248], [10.209, 4.169, 11.606], [10.203, 9.224, 10.191], [2.161, 5.62, 14.802], [8.948, 2.814, 18.598], [8.688, 9.145, 17.411], [6.478, 2.279, 14.254], [9.192, 3.234, 14.599], [5.649, 0.476, 13.284], [7.741, 9.289, 15.405], [2.626, 3.978, 17.796], [9.189, 10.422, 11.871]]}, "structure_after_r2SCAN": {"cell_angstrom": [10.5, 10.5, 29.0], "elements": "Si O Si O O Si Si O Si O O O O Si O Si O O O O Si O Si O O Si Si Si O O O O Si O O Si O O O Si O O O Si O Si O O O O O O O Si Si O O O O O O O Si Si Si O Si O O Si O O Hf Hf Hf Hf Hf O O O Hf Hf O Hf Hf O O O O O O Hf O O O O O O Hf Hf O Hf O O O O O O Hf O O O Hf O Hf O Hf Hf O O O O O Hf O Hf O O O O O Hf Hf O Hf Hf O O O O O O O O O O Dy Dy O O Lu O O O O Lu O O O O Lu Lu Dy Dy", "tags": "11110010100100000000010111100001010100101010001010110011000111111111001122212222211122112112121211111212111212122212112122121212122112212111212211111111111111111111", "positions_angstrom": [[7.41, 4.864, 9.088], [0.251, 1.09, 11.91], [0.723, 2.642, 11.88], [0.396, 0.958, 14.805], [0.617, 8.298, 5.732], [5.634, 7.336, 8.412], [5.961, 4.282, 11.737], [6.863, 6.361, 8.862], [9.801, 5.312, 11.002], [8.092, 10.269, 7.808], [0.619, 5.64, 5.868], [4.814, 7.891, 9.687], [3.835, 1.949, 5.242], [0.667, 4.243, 6.698], [4.625, 6.351, 7.586], [8.202, 0.136, 6.214], [4.425, 3.103, 7.483], [7.179, 9.641, 5.402], [0.771, 4.534, 8.296], [8.822, 2.155, 8.442], [4.677, 1.736, 8.321], [6.592, 4.061, 10.238], [8.435, 2.931, 7.075], [2.303, 8.587, 9.702], [5.598, 5.881, 11.782], [4.481, 6.672, 12.694], [3.625, 2.129, 11.298], [1.352, 7.004, 6.328], [7.817, 1.752, 6.091], [5.42, 7.312, 5.24], [9.778, 3.491, 6.376], [0.917, 6.217, 13.57], [3.579, 0.453, 5.884], [6.944, 3.406, 15.699], [2.006, 3.444, 6.265], [3.342, 7.399, 10.153], [9.753, 10.49, 5.733], [1.272, 7.04, 7.961], [4.057, 5.532, 13.748], [5.799, 8.831, 5.806], [7.577, 9.509, 13.118], [2.869, 7.014, 5.779], [2.152, 2.823, 11.131], [7.788, 0.97, 8.857], [6.238, 1.427, 8.645], [0.658, 9.84, 6.23], [8.875, 5.14, 9.684], [2.009, 0.063, 5.675], [0.649, 6.031, 10.415], [0.725, 9.852, 7.839], [7.938, 0.477, 10.353], [1.076, 3.095, 13.414], [3.978, 0.544, 7.463], [3.627, 3.347, 6.087], [10.15, 7.166, 13.353], [0.897, 3.494, 15.781], [5.976, 8.555, 7.399], [4.214, 4.76, 5.488], [7.401, 4.099, 7.598], [4.814, 8.14, 13.33], [0.187, 8.698, 12.921], [3.98, 1.747, 9.762], [7.462, 2.951, 14.172], [1.437, 5.748, 9.088], [0.164, 2.533, 14.714], [4.702, 3.257, 11.817], [0.847, 8.783, 9.046], [9.303, 6.372, 12.106], [4.566, 9.791, 5.324], [4.319, 6.324, 5.984], [3.632, 0.829, 12.285], [2.978, 5.955, 9.444], [6.702, 3.305, 21.887], [9.29, 1.552, 22.986], [4.039, 8.554, 22.979], [0.062, 5.162, 19.262], [9.292, 8.552, 22.983], [8.143, -0.194, 23.411], [5.293, 5.053, 21.403], [2.571, 5.054, 21.598], [1.456, 3.305, 21.89], [5.062, 5.017, 19.282], [1.231, 1.478, 17.729], [4.93, 1.432, 19.282], [9.289, 5.051, 22.985], [5.333, 3.308, 23.362], [6.474, 6.736, 19.773], [6.332, 1.692, 17.765], [0.083, 6.807, 23.352], [1.211, 8.298, 17.704], [0.856, 3.314, 19.72], [1.456, 6.806, 21.882], [3.018, 6.634, 15.789], [8.141, 3.305, 23.414], [3.253, 7.13, 11.706], [0.082, 3.3, 23.36], [8.936, 4.898, 18.072], [3.97, 1.24, 17.309], [2.569, 6.748, 17.911], [5.454, 1.531, 15.904], [7.446, 0.139, 16.121], [6.705, 6.8, 21.884], [9.23, 6.897, 19.541], [2.569, 1.557, 21.602], [9.273, -0.292, 19.292], [3.925, 5.1, 17.578], [6.019, 7.306, 15.608], [0.044, 1.547, 21.404], [7.596, 3.4, 17.894], [7.823, 5.051, 21.592], [2.535, 9.518, 15.258], [5.29, 1.563, 21.403], [6.706, -0.195, 21.884], [2.568, 8.556, 21.591], [-0.079, 8.531, 19.207], [5.332, -0.194, 23.351], [0.044, 1.419, 19.272], [5.012, 8.554, 19.314], [8.143, 6.798, 23.411], [3.98, 3.208, 19.317], [7.818, 1.557, 21.597], [2.892, 6.809, 23.409], [6.438, -0.066, 19.738], [4.039, 1.556, 22.988], [1.213, -0.294, 19.714], [1.453, -0.195, 21.884], [9.153, 7.313, 14.579], [2.892, -0.197, 23.41], [4.167, 3.173, 15.613], [0.041, 8.556, 21.398], [5.333, 6.805, 23.355], [7.705, -0.202, 18.045], [7.767, 6.838, 18.208], [2.892, 3.308, 23.419], [4.041, 5.056, 22.988], [4.172, 8.323, 15.437], [5.292, 8.551, 21.396], [3.934, 6.793, 19.474], [6.446, 5.219, 17.673], [6.614, 3.464, 19.674], [0.048, 5.05, 21.405], [3.872, -0.272, 19.399], [0.083, -0.2, 23.358], [7.815, 8.552, 21.602], [1.331, 5.169, 17.737], [7.01, 4.013, 12.982], [5.211, 5.167, 15.787], [2.413, -0.332, 17.622], [1.268, 6.794, 19.752], [6.517, 8.583, 18.024], [1.568, -0.228, 13.596], [3.944, 8.432, 17.462], [5.07, -0.282, 15.027], [10.164, 3.775, 11.386], [10.104, 8.744, 9.959], [2.08, 5.008, 14.612], [8.902, 1.984, 18.248], [8.822, 8.442, 17.39], [6.486, 1.677, 13.915], [9.074, 2.828, 14.299], [5.652, -0.169, 13.028], [7.705, 8.661, 15.204], [2.586, 3.186, 17.432], [9.198, 9.926, 11.684]]}, "notes_on_the_results": {"known_limit": "Where our DFT code holds a lanthanide's 4f shell in the core, it uses pslibrary's PAW files with an added f projector. That projector was set by agreement with VASP, so a repeat in VASP isn't wholly independent. "}, "run_times": ["melt and quench of 2 cells with the learned potential PET-MAD, 64 runs (164 atoms): 3,044 to 5,144 s each on 4 vCPUs (AMD EPYC).", "r²SCAN relaxation in our DFT code, 128 runs (164 atoms): 127 to 1,263 s each on 16 vCPUs (AMD EPYC, Intel Xeon).", "HSE06 single point in our DFT code, 4 runs (164 atoms): 567 to 900 s each on 16 vCPUs (AMD EPYC)."]}